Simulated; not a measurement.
{"title": "Diffusion of Ir through θ-TaN, by N vacancies", "series": ["Guests in θ-TaN, on the N site", "Ir in conducting nitrides, on a non-metal's site"], "method": "Plane-wave PAW DFT in our DFT code, in a neutral periodic cell of the ideal crystal, of fixed size, at 0 K, with no zero-point energy or spin–orbit coupling. The learned potential PET-OMat-S 1.0 proposed starting structures, and gives none of the values. r²SCAN relaxed them with quicker settings: a 2×2×2 k-mesh, a smearing of 0.2 eV, coarser grids, larger cores for a host's late metals, and plane waves that fade out around 390 eV. r²SCAN's energies are single points at those structures, on a 6×6×6 mesh (interpolated from a coarser one) with that cutoff at 570 eV and a search for lower electronic and magnetic states, and are extrapolated from a smearing of 0.1 eV to none. PBEsol, RPBE and optB86b-vdW gave single points on the coarse mesh, with spin only where r²SCAN has moments and with those structures stretched to each one's own lattice, and take r²SCAN's correction for the mesh. Tantalum has 13 valence electrons.", "search": "The potential found 8 forms and tried 53 paths between them. r²SCAN then made 9 relaxations, screened the saddles that could matter by single points, and made 6 climbing-image elastic bands, from bent starts. No saddle's vibrations were calculated. The search allows one vacancy, within 5.2 Å of the guest, and at most one host atom on a wrong site, so it leaves out clusters of vacancies. This is diffusion through the perfect lattice, while in a real film grain boundaries are often much faster.", "definitions": "The migration barrier is the highest saddle of the lowest path found on which the guest can travel without end, over the defect's lowest form. The pair has to travel as a whole, so the vacancy must also get round the guest, or leave it and come back. A binding energy is positive where the two attract. The activation energies are the highest saddle over the lone guest on its site, with and without the cost of making the vacancy, and hold at low temperature while few guests are paired. But where a vacancy costs less than the binding energy, most guests on these sites are paired in equilibrium, so the one with equilibrium vacancies counts from the pair, and equals the migration barrier. Clusters aren't allowed for. A guest that prefers another sort of site has to pay that difference too. A removed host atom goes to a reservoir at either of two limits. Each is where the host meets that pure element (body-centred cubic Ta; N₂ gas) or, if that comes first, where the other element's vacancies cost nothing. Each method has its own limits, which are named as in r²SCAN. These are outer bounds, which ignore antisites, the host's other compounds and any that the guest would form. A relaxation volume is by how much the defect would swell the crystal at a fixed shape (which the bulk modulus also assumes), and directions are on the conventional cell's three axes.", "known_errors": "Against measurements, the main method's activation energies with equilibrium vacancies, taken at a pure element's chemical potential or midway between the two and not at these records' narrower limits, were 51% off on average (2.25 eV, and at worst 101% too high, for Mo in MoSi₂) for 10 cases in TiC, ZrC, NbC, NiAl, MoSi₂, TiSi₂, CoSi₂ and TiN, and 9 were too high. That misses our mark for the values. The other functionals erred alike. The cell's size and the search's limits explain a part. The rest, which wasn't tested, is probably that real samples are off stoichiometry, and diffuse by clusters of defects or along boundaries. So diffusion in a real film may be many decades faster. The barrier wasn't checked apart from the other terms. In tests, a final mesh 1.6 times as dense moved 9 barriers by 0.01 eV on average (0.4% of their size, and 0.03 eV at most), and 21 vacancies' formation energies by 0.03 eV on average (1.4% of their size, and 0.13 eV at most). Cells of twice the size moved 14 barriers by 0.09 eV on average (3.0% of their size, and 0.39 eV at most), and 12 vacancies' formation energies by 0.07 eV on average (2.3% of their size, and 0.29 eV at most). VASP in our DFT code's place moved 7 barriers by 0.01 eV on average (0.3% of their size, and 0.02 eV at most), and 4 vacancies' formation energies by 0.01 eV on average (0.3% of their size, and 0.02 eV at most). The search can miss a lower path or form. Of 53 routes that a test searched again, twice as hard and with other potentials, 4 ended with a saddle or a resting form over 0.1 eV lower, and 2 with one that much higher, by up to 23% of the barrier. Binding energies are less sure in proportion. The denser mesh moved 7 of them by 0.03 eV on average (9% of their size, and 0.06 eV at most), and the larger cells moved 10 by 0.04 eV (10%, and 0.14 eV at most).", "host": {"name": "θ-TaN", "structure": "WC type", "space_group": "P-6m2 (187)", "r²SCAN lattice constants, Å": [2.936, 2.936, 2.885], "r²SCAN bulk modulus, GPa": 357, "supercell": "128 sites, at least 11.54 Å from their images", "formation energy, eV per atom": {"r²SCAN": -1.33, "PBEsol": -1.33, "RPBE": -0.94, "optB86b-vdW": -1.33}, "r²SCAN mean Bader charges, e": {"Ta": 1.66, "N": -1.66}, "r²SCAN chemical potentials, in eV from the pure elements'": {"Ta-rich": {"Ta": 0.0, "N": -2.65}, "N-rich": {"Ta": -2.65, "N": 0.0}}}, "values": {"migration barrier, eV": {"r²SCAN": 4.12, "PBEsol": 3.71, "RPBE": 3.62, "optB86b-vdW": 3.74}, "vacancy's formation energy, eV": {"against pure N": {"r²SCAN": 5.17, "PBEsol": 5.04, "RPBE": 4.18, "optB86b-vdW": 5.05}, "Ta-rich": {"r²SCAN": 2.52, "PBEsol": 2.37, "RPBE": 2.29, "optB86b-vdW": 2.38}, "N-rich": {"r²SCAN": 5.17, "PBEsol": 5.04, "RPBE": 4.18, "optB86b-vdW": 5.05}}, "activation energy with equilibrium vacancies, eV": {"Ta-rich": {"r²SCAN": 5.23, "PBEsol": 4.79, "RPBE": 4.63, "optB86b-vdW": 4.87}, "N-rich": {"r²SCAN": 7.89, "PBEsol": 7.46, "RPBE": 6.52, "optB86b-vdW": 7.54}}, "binding energy of the lowest pair, eV": {"r²SCAN": 1.41, "PBEsol": 1.29, "RPBE": 1.28, "optB86b-vdW": 1.25}, "activation energy at a fixed concentration of vacancies, eV": {"r²SCAN": 2.71, "PBEsol": 2.41, "RPBE": 2.34, "optB86b-vdW": 2.48}, "r²SCAN binding energy of a pair 5.09 Å apart, partly with the quicker settings, eV": 0.19, "the path's highest hop that moves the guest": {"in which": "an atom of N moves 2.93 Å", "its top over the lowest pair, eV": {"r²SCAN": 4.12, "PBEsol": 3.71, "RPBE": 3.62, "optB86b-vdW": 3.74}}, "directions": "That barrier is for travel within the (0 0 1) plane or any equivalent. A vacancy that goes further than 5.2 Å from the guest wasn't tried, and might open more directions at that barrier.", "migration barrier in all three dimensions (an upper bound), eV": {"r²SCAN": 4.57, "PBEsol": 4.37, "RPBE": 3.97, "optB86b-vdW": 4.28}, "agreement": "r²SCAN, PBEsol, RPBE and optB86b-vdW put the migration barrier from 3.62 to 4.12 eV, a spread of 12% of r²SCAN's value."}, "rates": {"about": "Each is log₁₀ of a rate in s⁻¹, as ν exp(−E/kT) with that functional's energy. ν is 13 THz, the frequency in a sine-shaped well of the limiting hop's r²SCAN height, length and mass. That leaves out the entropy and the number of equivalent hops, which can add two or more decades, and an error of 0.1 eV is 0.75 decades at 400 °C.", "one pair's passages over the highest saddle": {"100 °C": {"r²SCAN": -42.6, "PBEsol": -37.0, "RPBE": -35.8, "optB86b-vdW": -37.4}, "400 °C": {"r²SCAN": -17.8, "PBEsol": -14.7, "RPBE": -14.0, "optB86b-vdW": -14.9}, "800 °C": {"r²SCAN": -6.3, "PBEsol": -4.3, "RPBE": -3.9, "optB86b-vdW": -4.4}}}, "the lowest form, in r²SCAN": {"form": "The guest lies off the sites, 0.98 Å from the nearest. Empty sites: N (1.0 Å from the guest), N (2.1 Å from the guest).", "guest's nearest atoms' distances, Å": {"N": [2.28], "Ta": [2.3, 2.3, 2.36, 2.36, 2.83, 2.83]}, "guest's Bader charge, e": -1.8, "guest's Bader volume, Å³": 19.3, "guest's moment, μB": 0.0, "relaxation volume, Å³": 17.6, "atoms around the guest (x y z from it, Å)": "N 2.21 0.58 0.00; Ta -0.98 -1.32 1.61; Ta -0.98 -1.32 -1.61; Ta 0.76 1.56 -1.60; Ta 0.76 1.56 1.60; Ta 2.14 -1.18 1.43; Ta 2.14 -1.18 -1.43; Ta -2.23 1.35 1.46; Ta -2.23 1.35 -1.46; N -2.34 -2.08 0.00; N -0.84 0.54 -2.97; N -0.84 0.54 2.97; N 0.70 3.12 0.00"}, "the highest saddle, in r²SCAN": {"on a hop in which": "an atom of N moves 2.93 Å", "that atom's nearest atoms' distances, Å": {"Ta": [2.02, 2.02, 2.26, 2.26, 2.44, 2.44], "N": [2.26]}, "guest's nearest atoms' distances, Å": {"N": [2.25], "Ta": [2.31, 2.31, 2.37, 2.37, 2.8, 2.8]}, "guest's Bader charge, e": -1.8, "guest's Bader volume, Å³": 19.4, "guest's moment, μB": 0.0, "relaxation volume, Å³": 20.0, "atoms around the guest (x y z from it, Å)": "N -0.56 -2.18 0.00; Ta -0.60 1.54 -1.61; Ta -0.60 1.54 1.61; Ta 1.05 -1.40 1.59; Ta 1.05 -1.40 -1.59; Ta -2.01 -1.24 -1.49; Ta -2.01 -1.24 1.49; Ta 2.33 1.30 -1.46; Ta 2.34 1.30 1.46; N 0.95 0.49 2.97; N -0.57 3.10 0.00; N 0.95 0.49 -2.97; N 2.43 -2.13 0.00; N -3.23 -0.62 0.00"}, "path": {"about": "Energies here are r²SCAN's with the quicker settings, over form A, which is the lowest with the final ones. These hops can be repeated without end, and each round advances the guest by 2.54 Å along [2 1 0] on average.", "forms": {"A": {"energy, eV": 0.0, "form": "The guest lies off the sites, 0.98 Å from the nearest. Empty sites: N (1.0 Å from the guest), N (2.1 Å from the guest)."}, "B": {"energy, eV": 1.32, "form": "The guest is on a site of N, 0.03 Å from its centre. Empty site: N (5.1 Å from the guest)."}, "C": {"energy, eV": 0.47, "form": "The guest is on a site of N, 0.13 Å from its centre. Empty site: N (2.8 Å from the guest)."}}, "hops": [{"from": "A", "to": "B", "in which": "an atom of N moves 2.93 Å", "top, eV": 4.14}, {"from": "B", "to": "A", "in which": "an atom of N moves 2.93 Å", "top, eV": 4.14}, {"from": "A", "to": "A", "in which": "the guest moves 1.2 Å", "top, eV": 0.69}, {"from": "A", "to": "C", "in which": "the guest moves 0.86 Å", "top, eV": 0.57}, {"from": "C", "to": "C", "in which": "an atom of N moves 2.94 Å", "top, eV": 3.64}, {"from": "C", "to": "A", "in which": "the guest moves 0.86 Å", "top, eV": 0.57}]}, "run_times": ["r²SCAN relaxation of the perfect supercell, in our DFT code (128 atoms): 56 s on 16 vCPUs (AMD EPYC).", "r²SCAN single points at the full cutoff, on the fine mesh with a search for lower electronic states, and on the coarse mesh, in our DFT code, 2 runs (127 to 128 atoms): 1,435 to 1,480 s each on 16 vCPUs (AMD EPYC 9755, Intel Xeon).", "single points in PBEsol, RPBE, optB86b-vdW, in our DFT code, 2 runs (127 to 128 atoms): 238 to 325 s each on 8 vCPUs (AMD EPYC, Intel Xeon).", "relaxations of a reference crystal or molecule in each functional, in our DFT code, 8 runs (1 to 2 atoms): 7 to 86 s each on 8 vCPUs (AMD EPYC, Intel Xeon).", "a search for forms and paths with the learned potential PET-OMat-S 1.0, which only proposes structures (127 atoms): 472 s on 8 vCPUs (Intel Xeon).", "a stretch of the search for the lowest path, which is many r²SCAN relaxations and elastic bands, in our DFT code (127 atoms): 183 s on one H100.", "r²SCAN single points at the full cutoff, on the fine mesh with a search for lower electronic states, and on the coarse mesh, in our DFT code, 4 runs (127 to 128 atoms): 37 to 82 s each on one H100.", "single points in PBEsol, RPBE, optB86b-vdW, in our DFT code, 2 runs (127 to 128 atoms): 14 to 52 s each on one H100.", "a search for single sites' forms with the learned potential PET-OMat-S 1.0, which only proposes structures, 2 runs (127 to 128 atoms): 55 to 379 s each on 4 vCPUs (AMD EPYC).", "r²SCAN relaxations of one site, in our DFT code, 2 runs (127 to 128 atoms): 54 to 260 s each on 8 vCPUs (AMD EPYC, AMD EPYC 9755)."]}